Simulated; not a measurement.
{"formula": "HfTi2C", "space_group": "R-3m", "property": "plasma frequency and Fermi velocity", "method": {"name": "r²SCAN", "program": "The DFT code and BoltzTraP2 26.3.1", "known_error": "In our tests on 28 metals, its plasma frequencies missed the measured ones by 13% in the median and were mostly too high, most of all in the magnets Fe and FeSn, at 1.7 and 2.6 times the measured."}, "notes": ["BoltzTraP2 interpolated the bands from 385 irreducible k-points. The sums over the Fermi surface are at 300 K, without spin–orbit coupling. The plasma frequency is Drude's, unscreened. All electrons are taken to have one mean free path λ, which isn't calculated. Correlations that make electrons heavier are left out."], "structure": {"cell": {"a": 3.067, "c": 22.647}, "sites": [["Hf", "3a", 0, 0, 0], ["Ti", "6c", 0, 0, 0.2187], ["C", "3b", 0, 0, 0.5]], "relaxed_in": "r²SCAN", "starting_structure": "a calculated one from the Alexandria database"}, "values": {"plasma_frequency_eV": 3.31, "rms_fermi_velocity_1e5_m_per_s": 3.09, "resistivity_times_mean_free_path_1e-16_ohm_m2": 14.5, "lowest_plasma_frequency_eV": 3.23, "highest_plasma_frequency_eV": 3.35, "resistivity_times_mean_free_path_along_best_axis_1e-16_ohm_m2": 13.9, "resistivity_times_mean_free_path_along_worst_axis_1e-16_ohm_m2": 15.9}, "ground_state": {"method": "r²SCAN", "program": "dft", "energy_above_hull_meV_per_atom": 89, "magnetic_order": "none"}, "notes_on_the_results": {"notes": ["The plasma frequency is 3.35 eV in the ab plane and 3.23 along c, with a root mean square of 3.31. On their own k-mesh, these sums have 0.68 states per eV and atom at the Fermi level.", "The resistivity times λ is 13.9 × 10⁻¹⁶ Ω m² in the ab plane and 15.9 along c, with a harmonic mean of 14.5."]}, "run_times": {"this_property": ["r²SCAN single point with band energies, 3 runs (4 atoms, 784 k-points): from 8 s (bands at 130 k-points) to 12 s (bands at 320 k-points) on 4 vCPUs (Intel Xeon), summing to 30 s.", "BoltzTraP2, band interpolation and Boltzmann transport, 2 runs (4 atoms, 4 bands): 4 s (130 irreducible k-points) and 4 s (385 irreducible k-points) on 4 vCPUs (Intel Xeon).", "Together these used 2.5 vCPU-minutes."]}}